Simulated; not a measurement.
{"material": "amorphous SiO₂/largely crystalline HfO₂ with an oxide layer of 50% Li and 50% Ti", "family": "dipole layers between amorphous silica and largely crystalline hafnia", "design": {"dopant": "Li", "codopant": "Ti", "share": 50}, "added_cations_1e14_per_cm2": {"Li": 3.63, "Ti": 3.63}, "method": "Learned potentials made this structure. NEP89 quenched the two films, and PET-MAD relaxed them, and then, with every mass set to 25 u, melted the middle of the stack at 5000 K, held it at 3200 K for 4.5 ps, cooled it to 1400 K in 9 ps and then to 100 K, and relaxed it. r²SCAN at 500 eV (PAW, Γ point, dipole correction) then relaxed it for up to 12 steps, towards 0.12 eV/Å. Atoms tagged 0 stayed where the potentials put them, and those tagged 2 moved as one body. The undoped stacks' and crystalline oxides' values were calculated beforehand in the DFT code, with the same PAW files. A threshold shift is the vacuum step of a blank, which is the same stack with a layer of HfO₂, less this stack's.", "check_against_measurements": "This method missed its check: for six elements, differences between mean shifts were 0.32 V off, where 0.25 was allowed and predicting no change gives 0.44. That supports a large change's direction, and not its size. The other quantities are unchecked. No measured shift was compared for Li. Measured with Ti alone, in other stacks: about +0.25 V for 1 nm of its oxide (Maeng et al., Applied Physics Letters 96, 082905, 2010).", "limits": "There is no silicon channel, gate metal or fixed charge, and the layer was put at the interface by hand. The potentials have no explicit long-range electrostatics. PET-MAD's energies favour large dipoles more than r²SCAN's do, so it probably exaggerates differences between layers. The slab's free faces can set its gap. The melt's height is fixed by an assumed volume for each oxide, which the added thickness mostly repeats.", "note": "This is one small glass. Its step scatters from glass to glass by 0.6 to 1.2 V, depending on the layer, so only the mean of many is a prediction. A state's shares are as the DFT code divides it among the atoms, and another division would give other shares.", "zero_of_the_shifts": "The blank only adds HfO₂ to HfO₂, which should shift nothing, yet its vacuum step lies 0.26 ± 0.05 V from that of the stack with no layer, for an unknown cause. So the zero of these shifts is unsure by about that much, and those from the blank were mostly more negative than the measured ones.", "threshold_shift_of_all_cells_V": {"mean": -0.652, "standard_error": 0.075, "cells": 128, "mean_from_the_stack_with_no_layer": -0.387}, "r2SCAN": {"vacuum_step_hafnia_less_silica_eV": 1.054, "slab_gap_eV": 2.097, "highest_filled_state_shares": {"Si": 0.0, "O": 0.95, "Hf": 0.05, "Ti": 0.0, "Li": 0.0}, "lowest_empty_state_shares": {"Si": 0.01, "O": 0.15, "Hf": 0.0, "Ti": 0.84, "Li": 0.0}, "threshold_shift_V": -2.302, "largest_force_left_eV_per_angstrom": 0.085, "dopants": {"Li": {"effective_coordination_number": 3.08, "oxygen_bond_angstrom": 1.964, "share_of_its_oxygens_on_Si": 0.46, "share_of_its_oxygens_on_Hf": 0.69}, "Ti": {"effective_coordination_number": 4.07, "oxygen_bond_angstrom": 1.859, "share_of_its_oxygens_on_Si": 0.38, "share_of_its_oxygens_on_Hf": 0.5}}, "Si_O_Si_bridges": 41, "oxygens_on_one_Si": 14, "O_O_bonds": 0}, "structure_from_the_learned_potentials": {"cell_angstrom": [10.5, 10.5, 28.0], "elements": "Si O O O O O O Si O Si O O Si O Si Si O O O O O O O Si O Si Si Si O Si O O Si O Si O O O Si Si O O O O O O Si Si O O O O O O Si Si O O O O O Si Si O O O O Si O Si O Si Hf O O Hf O O Hf Hf Hf O O Hf O O Hf O O O O O O Hf Hf O O Hf O O O O O O O O Hf O O Hf O O Hf Hf O O Hf O O O O O O Hf O Hf O O O Hf O O O Hf Hf Hf Hf O O O O O Hf Hf O O O O Ti Li O O O O Ti Li Li Ti Ti Li O O", "tags": "111010101010111010011001010101100011111010010110000111001101001101000001211112221112221121212212111211121112221221221211222121111212212121212222111111111111111111", "positions_angstrom": [[8.038, 3.132, 13.391], [2.072, 10.418, 11.222], [0.123, 6.174, 13.661], [4.388, 4.452, 6.026], [2.437, 7.708, 11.54], [7.135, 4.186, 5.959], [2.46, 2.484, 11.779], [8.097, 5.47, 6.334], [7.188, 2.824, 12.049], [2.338, 1.19, 5.77], [6.519, 1.438, 9.755], [5.652, 2.505, 7.403], [5.612, 7.252, 9.606], [6.99, 6.387, 9.891], [9.903, 5.333, 12.522], [0.326, 8.301, 8.395], [8.086, 8.787, 11.584], [5.387, 7.601, 8.004], [7.51, 8.94, 6.937], [8.907, 1.232, 10.95], [4.033, 6.138, 12.742], [2.685, 3.723, 7.738], [7.8, 0.941, 7.528], [1.546, 3.647, 11.036], [9.202, 10.196, 5.382], [7.699, 2.261, 10.624], [0.176, 9.542, 5.713], [3.287, 6.304, 11.361], [9.549, 5.746, 5.633], [3.124, 1.156, 11.096], [9.44, 6.389, 11.352], [5.148, 8.707, 5.742], [6.307, 1.23, 8.175], [0.181, 9.492, 7.327], [1.572, 8.921, 10.962], [6.989, 2.972, 14.609], [9.507, 8.109, 9.329], [4.302, 6.466, 10.096], [7.381, 5.018, 9.055], [5.132, 10.328, 5.998], [8.553, 4.703, 13.25], [1.743, 5.409, 5.798], [5.978, 4.854, 8.24], [2.371, 5.034, 10.911], [0.517, 6.892, 7.605], [3.334, 1.523, 9.477], [6.493, 1.734, 15.573], [0.481, 6.482, 6.031], [0.49, 7.967, 5.245], [2.345, 2.781, 5.313], [3.814, 0.568, 5.453], [5.563, 8.734, 10.298], [1.589, 8.686, 9.337], [0.198, 4.075, 11.837], [2.765, 4.144, 6.168], [6.256, 7.944, 6.673], [7.892, 3.677, 9.797], [7.367, 0.388, 15.4], [8.501, 5.274, 7.91], [4.503, 0.521, 11.634], [6.557, 0.323, 5.335], [7.849, 10.387, 6.266], [5.666, 5.372, 16.113], [0.048, 8.878, 11.547], [1.267, 0.123, 5.141], [1.196, 2.932, 9.586], [5.297, 0.058, 7.624], [2.272, 2.344, 8.483], [1.971, 1.234, 7.354], [5.749, 4.013, 6.849], [7.004, 6.656, 6.054], [9.304, 7.947, 10.937], [9.952, 2.177, 22.424], [1.792, 0.886, 15.127], [9.655, 5.486, 16.965], [0.6, 5.78, 18.674], [9.48, 9.36, 17.26], [3.554, 3.926, 22.851], [2.112, 7.425, 21.329], [4.703, 5.674, 22.417], [0.334, 2.169, 15.145], [4.729, 0.47, 18.058], [2.205, 9.518, 17.477], [9.95, 5.676, 22.433], [5.952, 5.675, 20.832], [5.994, 0.424, 22.798], [0.715, 2.345, 18.681], [1.913, 3.953, 19.194], [8.803, 7.428, 22.859], [5.33, 8.725, 13.312], [8.806, 0.433, 22.859], [1.87, 7.41, 19.2], [8.804, 3.925, 22.854], [4.701, 9.172, 22.423], [0.553, 9.0, 18.59], [0.702, 9.17, 20.847], [4.964, 1.236, 15.456], [0.889, 5.936, 15.498], [4.672, 4.112, 16.304], [0.745, 3.928, 22.797], [4.394, 7.987, 18.62], [7.288, 3.646, 19.182], [9.727, 7.307, 18.97], [3.23, 9.173, 21.035], [7.081, 7.508, 19.136], [4.739, 6.66, 16.47], [3.01, 7.641, 17.189], [8.482, 2.178, 21.035], [0.746, 0.426, 22.797], [7.368, 7.427, 21.326], [8.5, 7.673, 15.403], [3.554, 7.424, 22.85], [9.953, 9.176, 22.434], [8.45, 3.836, 17.603], [8.481, 9.179, 21.048], [3.226, 5.675, 21.034], [4.427, 7.216, 14.392], [0.709, 2.176, 20.842], [6.935, 2.388, 17.02], [7.065, 0.425, 19.262], [0.7, 5.679, 20.846], [3.233, 2.174, 21.041], [5.995, 3.931, 22.798], [5.897, 2.055, 18.784], [3.555, 0.423, 22.854], [5.909, 9.245, 18.652], [9.902, 2.32, 16.95], [9.46, 9.992, 14.052], [4.494, 3.528, 18.84], [7.368, 0.428, 21.331], [9.915, 3.959, 18.964], [8.48, 5.678, 21.044], [5.994, 7.421, 22.793], [8.299, 7.282, 17.515], [7.365, 3.928, 21.326], [3.294, 0.364, 16.378], [4.701, 2.175, 22.43], [6.927, 8.837, 16.938], [5.955, 2.181, 20.847], [7.074, 5.419, 16.994], [0.744, 7.427, 22.807], [5.955, 9.171, 20.84], [2.116, 3.924, 21.325], [2.118, 0.424, 21.326], [1.028, 3.95, 15.144], [2.269, 5.452, 17.279], [7.089, 0.267, 12.719], [2.366, 2.221, 17.341], [5.804, 9.722, 11.947], [5.4, 6.369, 19.182], [9.343, 2.2, 13.694], [0.843, 7.396, 16.965], [6.001, 5.854, 14.589], [4.003, 9.02, 15.728], [8.574, 9.462, 15.676], [4.329, 9.652, 9.056], [5.747, 9.744, 15.352], [8.81, 10.428, 12.419], [3.283, 3.828, 17.606], [7.795, 6.272, 14.323], [2.567, 6.891, 15.038], [0.923, 0.44, 19.13]]}, "structure_after_r2SCAN": {"cell_angstrom": [10.5, 10.5, 28.0], "elements": "Si O O O O O O Si O Si O O Si O Si Si O O O O O O O Si O Si Si Si O Si O O Si O Si O O O Si Si O O O O O O Si Si O O O O O O Si Si O O O O O Si Si O O O O Si O Si O Si Hf O O Hf O O Hf Hf Hf O O Hf O O Hf O O O O O O Hf Hf O O Hf O O O O O O O O Hf O O Hf O O Hf Hf O O Hf O O O O O O Hf O Hf O O O Hf O O O Hf Hf Hf Hf O O O O O Hf Hf O O O O Ti Li O O O O Ti Li Li Ti Ti Li O O", "tags": "111010101010111010011001010101100011111010010110000111001101001101000001211112221112221121212212111211121112221221221211222121111212212121212222111111111111111111", "positions_angstrom": [[7.977, 3.075, 13.332], [2.049, 10.408, 11.214], [0.103, 6.144, 13.538], [4.388, 4.452, 6.026], [2.435, 7.69, 11.507], [7.135, 4.186, 5.959], [2.412, 2.482, 11.746], [8.097, 5.47, 6.334], [7.13, 2.816, 11.982], [2.338, 1.19, 5.77], [6.494, 1.423, 9.748], [5.652, 2.505, 7.403], [5.58, 7.242, 9.602], [6.96, 6.38, 9.89], [9.838, 5.294, 12.449], [0.326, 8.301, 8.395], [8.06, 8.805, 11.547], [5.387, 7.601, 8.004], [7.51, 8.94, 6.937], [8.907, 1.234, 10.882], [4.0, 6.068, 12.666], [2.685, 3.723, 7.738], [7.8, 0.941, 7.528], [1.492, 3.63, 10.99], [9.202, 10.196, 5.382], [7.692, 2.245, 10.587], [0.176, 9.542, 5.713], [3.248, 6.267, 11.302], [9.549, 5.746, 5.633], [3.102, 1.148, 11.101], [9.35, 6.367, 11.298], [5.148, 8.707, 5.742], [6.307, 1.23, 8.175], [0.181, 9.492, 7.327], [1.56, 8.906, 10.957], [6.928, 2.896, 14.542], [9.498, 8.114, 9.312], [4.262, 6.442, 10.037], [7.378, 5.018, 9.059], [5.132, 10.328, 5.998], [8.516, 4.641, 13.211], [1.743, 5.409, 5.798], [5.978, 4.854, 8.24], [2.3, 5.024, 10.84], [0.517, 6.892, 7.605], [3.324, 1.521, 9.477], [6.379, 1.628, 15.453], [0.481, 6.482, 6.031], [0.49, 7.967, 5.245], [2.345, 2.781, 5.313], [3.814, 0.568, 5.453], [5.537, 8.717, 10.29], [1.584, 8.688, 9.328], [0.114, 4.04, 11.738], [2.765, 4.144, 6.168], [6.256, 7.944, 6.673], [7.886, 3.656, 9.751], [7.268, 0.294, 15.283], [8.501, 5.274, 7.91], [4.482, 0.504, 11.617], [6.557, 0.323, 5.335], [7.849, 10.387, 6.266], [5.541, 5.24, 15.992], [0.04, 8.831, 11.533], [1.267, 0.123, 5.141], [1.157, 2.909, 9.541], [5.297, 0.058, 7.624], [2.272, 2.344, 8.483], [1.971, 1.234, 7.354], [5.749, 4.013, 6.849], [7.004, 6.656, 6.054], [9.272, 7.943, 10.923], [9.767, 2.031, 22.295], [1.715, 0.778, 14.933], [9.526, 5.342, 16.848], [0.439, 5.622, 18.563], [9.361, 9.28, 17.176], [3.369, 3.78, 22.721], [1.926, 7.278, 21.2], [4.517, 5.528, 22.288], [0.251, 2.037, 15.059], [4.59, 0.334, 17.891], [2.067, 9.389, 17.305], [9.765, 5.53, 22.303], [5.767, 5.529, 20.703], [5.809, 0.278, 22.669], [0.566, 2.189, 18.562], [1.747, 3.802, 19.041], [8.617, 7.281, 22.73], [5.353, 8.671, 13.285], [8.62, 0.287, 22.73], [1.72, 7.263, 19.062], [8.618, 3.779, 22.725], [4.515, 9.025, 22.293], [0.431, 8.866, 18.476], [0.516, 9.023, 20.718], [4.856, 1.128, 15.294], [0.775, 5.845, 15.404], [4.531, 3.991, 16.164], [0.56, 3.782, 22.668], [4.244, 7.873, 18.499], [7.114, 3.506, 19.045], [9.579, 7.171, 18.827], [3.044, 9.027, 20.906], [6.92, 7.371, 18.98], [4.631, 6.533, 16.378], [2.873, 7.51, 17.094], [8.296, 2.031, 20.906], [0.56, 0.28, 22.668], [7.182, 7.28, 21.196], [8.436, 7.562, 15.297], [3.368, 7.278, 22.72], [9.767, 9.029, 22.305], [8.308, 3.68, 17.489], [8.295, 9.032, 20.919], [3.041, 5.528, 20.904], [4.337, 7.147, 14.338], [0.523, 2.029, 20.712], [6.785, 2.251, 16.912], [6.904, 0.286, 19.125], [0.515, 5.533, 20.716], [3.047, 2.027, 20.911], [5.809, 3.785, 22.668], [5.74, 1.918, 18.667], [3.369, 0.276, 22.724], [5.772, 9.115, 18.531], [9.77, 2.161, 16.833], [9.405, 9.951, 14.011], [4.299, 3.353, 18.686], [7.183, 0.281, 21.202], [9.75, 3.8, 18.853], [8.294, 5.531, 20.915], [5.808, 7.275, 22.664], [8.162, 7.12, 17.394], [7.18, 3.781, 21.196], [3.175, 0.227, 16.23], [4.515, 2.028, 22.3], [6.819, 8.72, 16.791], [5.769, 2.035, 20.718], [6.949, 5.275, 16.869], [0.559, 7.28, 22.678], [5.77, 9.024, 20.711], [1.931, 3.778, 21.195], [1.932, 0.277, 21.197], [0.86, 3.846, 15.021], [2.114, 5.328, 17.156], [7.063, 0.284, 12.666], [2.188, 2.082, 17.16], [5.8, 9.693, 11.948], [5.27, 6.24, 19.043], [9.258, 2.093, 13.577], [0.693, 7.29, 16.839], [5.9, 5.761, 14.487], [3.912, 8.904, 15.587], [8.45, 9.351, 15.623], [4.343, 9.732, 9.14], [5.659, 9.651, 15.277], [8.794, 10.458, 12.412], [3.114, 3.686, 17.449], [7.676, 6.198, 14.233], [2.476, 6.772, 14.94], [0.864, 0.296, 19.012]]}, "run_times": ["melt and quench of 2 cells with the learned potential PET-MAD, 64 runs (162 atoms): 2,114 to 5,623 s each on 4 vCPUs (AMD EPYC, Intel Xeon).", "r²SCAN relaxation, 128 runs (162 atoms): 72 to 1,006 s each on 16 vCPUs (AMD EPYC, Intel Xeon).", "HSE06 single point, 4 runs (162 atoms): 407 to 1,090 s each on 16 vCPUs (AMD EPYC, Intel Xeon)."]}